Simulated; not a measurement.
{"series": "on several surfaces: BEt₃ binds at X–H and loses Et as C₂H₆", "what_changes": "the surface", "about": "These values are gathered from the members' own records, and the series may have further members that aren't given here. A pair of members is compared in the methods that have both. The methods disagree on it if two put it in opposite orders, each by more than any stated margin, and it's otherwise too close to tell if one is within that margin. Signs are counted likewise. A percentage is null where the mean size is within the margin. Agreement between methods doesn't show that they're right.", "quantities": [{"quantity": "the barrier from the lowest earlier minimum on the surface to the saddle, in eV", "methods_and_checks": [{"for": ["Si(100)-(2×1), with one H on each dimer atom"], "about": "Plane-wave PAW DFT on slabs in VASP 6.6.1, with no zero-point terms. A learned potential proposed the structures, r²SCAN+rVV10 converged them, and any other method is a single point on those. This sort of step hasn't been checked against measurements. Where 17 of our saddles' energies from the gas were set against experiments, mostly for small molecules on silicon and metals, r²SCAN+rVV10 was off by 0.38 eV on average (70% of their mean size), and too low in 16. On the same structures the error was 0.30 eV (55%) in rev-vdW-DF2, 0.28 eV (51%) in RPBE. These checks, and any counts of repeated searches, are from calculations in our DFT code, another code. On our DFT code's structures for 81 cases, VASP's barriers and energies differed from that code's by a mean 0.016 eV in r²SCAN+rVV10 (1.4% of their mean size), by 0.009 eV or less in HSE06-D3(BJ) and RPBE (under 1%), and by 0.031 eV in rev-vdW-DF2 (3%). In the 38 quickest of 64 cases that were repeated whole, r²SCAN+rVV10's values differed by a median 0.013 eV (1%). But three of those searches ended with another path or site, and had values up to fourfold, or 1.5 eV, apart. RPBE has no dispersion term, so can put a state that dispersion binds, as it does a large adsorbed molecule, far too high. The methods' agreement is therefore also counted without it. A value “on a cluster” is a hybrid's on the slab, corrected to the named method on a cluster that is cut from it, and so isn't independent of that hybrid's."}, {"for": ["hydroxylated α-Al₂O₃(0001), with 15.3 bridging OH per nm²"], "about": "Plane-wave PAW DFT on slabs in VASP 6.6.1, with no zero-point terms. A learned potential proposed the structures, r²SCAN+rVV10 converged them, and any other method is a single point on those. This sort of step missed our check against measurements. Against 4 measured apparent activation energies, of silanes with silica's OH and of water with Al–CH₃, with zero-point terms added, r²SCAN+rVV10 was off by 0.27 eV on average (31% of their mean size), and too low in 2. On the same structures the error was 0.26 eV (30%) in HSE06-D3(BJ), 0.28 eV (33%) in rev-vdW-DF2, 0.48 eV (56%) in RPBE. Of 5 differences over 0.3 eV between those cases, r²SCAN+rVV10 had the right sign in 3, and was off by 0.45 eV (55%) on average. One reference was measured in supercritical CO₂, and one is our slope through two measured rates. No barrier of a metal precursor, or on a nitride, was checked. As a rough test of energies, one molecule's ligand exchanges in r²SCAN+rVV10 released this share of a whole cycle's measured heat, which includes the film's condensation: 72% for Al₂O₃. These checks, and any counts of repeated searches, are from calculations in our DFT code, another code. On our DFT code's structures for 81 cases, VASP's barriers and energies differed from that code's by a mean 0.016 eV in r²SCAN+rVV10 (1.4% of their mean size), by 0.009 eV or less in HSE06-D3(BJ) and RPBE (under 1%), and by 0.031 eV in rev-vdW-DF2 (3%). In the 38 quickest of 64 cases that were repeated whole, r²SCAN+rVV10's values differed by a median 0.013 eV (1%). But three of those searches ended with another path or site, and had values up to fourfold, or 1.5 eV, apart. RPBE has no dispersion term, so can put a state that dispersion binds, as it does a large adsorbed molecule, far too high. The methods' agreement is therefore also counted without it."}, {"for": ["α-cristobalite SiO₂(101) with 4.9 single silanols per nm²", "β-Si₃N₄(0001) with 6.0 NH₂ and 6.0 NH per nm²"], "about": "Plane-wave PAW DFT on slabs in VASP 6.6.1, with no zero-point terms. A learned potential proposed the structures, r²SCAN+rVV10 converged them, and any other method is a single point on those. This sort of step missed our check against measurements. Against 4 measured apparent activation energies, of silanes with silica's OH and of water with Al–CH₃, with zero-point terms added, r²SCAN+rVV10 was off by 0.27 eV on average (31% of their mean size), and too low in 2. On the same structures the error was 0.26 eV (30%) in HSE06-D3(BJ), 0.28 eV (33%) in rev-vdW-DF2, 0.48 eV (56%) in RPBE. Of 5 differences over 0.3 eV between those cases, r²SCAN+rVV10 had the right sign in 3, and was off by 0.45 eV (55%) on average. One reference was measured in supercritical CO₂, and one is our slope through two measured rates. No barrier of a metal precursor, or on a nitride, was checked. As a rough test of energies, one molecule's ligand exchanges in r²SCAN+rVV10 released this share of a whole cycle's measured heat, which includes the film's condensation: 72% for Al₂O₃. These checks, and any counts of repeated searches, are from calculations in our DFT code, another code. On our DFT code's structures for 81 cases, VASP's barriers and energies differed from that code's by a mean 0.016 eV in r²SCAN+rVV10 (1.4% of their mean size), by 0.009 eV or less in HSE06-D3(BJ) and RPBE (under 1%), and by 0.031 eV in rev-vdW-DF2 (3%). In the 38 quickest of 64 cases that were repeated whole, r²SCAN+rVV10's values differed by a median 0.013 eV (1%). But three of those searches ended with another path or site, and had values up to fourfold, or 1.5 eV, apart. RPBE has no dispersion term, so can put a state that dispersion binds, as it does a large adsorbed molecule, far too high. The methods' agreement is therefore also counted without it. A value “on a cluster” is a hybrid's on the slab, corrected to the named method on a cluster that is cut from it, and so isn't independent of that hybrid's."}], "members": [{"member": "Si(100)-(2×1), with one H on each dimer atom", "r²SCAN+rVV10": 0.91, "CCSD(T) on a cluster": 1.07, "HSE06-D3(BJ)": 0.87, "rev-vdW-DF2": 0.85, "RPBE": 1.32, "ωB97M-V on a cluster": 1.12}, {"member": "hydroxylated α-Al₂O₃(0001), with 15.3 bridging OH per nm²", "note": "Its own record lists a doubt.", "r²SCAN+rVV10": 1.64, "HSE06-D3(BJ)": 1.63, "rev-vdW-DF2": 1.53, "RPBE": 2.18}, {"member": "α-cristobalite SiO₂(101) with 4.9 single silanols per nm²", "r²SCAN+rVV10": 0.97, "CCSD(T) on a cluster": 1.11, "HSE06-D3(BJ)": 0.96, "rev-vdW-DF2": 0.91, "RPBE": 1.11, "ωB97M-V on a cluster": 1.09}, {"member": "β-Si₃N₄(0001) with 6.0 NH₂ and 6.0 NH per nm²", "r²SCAN+rVV10": 1.56, "CCSD(T) on a cluster": 1.75, "HSE06-D3(BJ)": 1.58, "rev-vdW-DF2": 1.5, "RPBE": 1.35, "ωB97M-V on a cluster": 1.72}], "agreement": {"margin": 0.03, "all methods but CCSD(T) on a cluster and RPBE and ωB97M-V on a cluster": {"on_each_member's_sign": {"agree": 4, "disagree": 0}, "on_each_pair's_order": {"agree": 5, "disagree": 0, "too_close_to_tell": 1}}, "all methods": {"on_each_member's_sign": {"agree": 4, "disagree": 0}, "on_each_pair's_order": {"agree": 3, "disagree": 1, "too_close_to_tell": 2}}, "HSE06-D3(BJ) against r²SCAN+rVV10": {"on_each_member's_sign": {"agree": 4, "disagree": 0}, "on_each_pair's_order": {"agree": 6, "disagree": 0}, "mean_difference": -0.01, "mean_absolute_difference_as_percent_of_the_mean_size": 1.6, "mean_absolute_difference_in_changes_between_members_as_percent_of_their_mean_size": 6.5}, "rev-vdW-DF2 against r²SCAN+rVV10": {"on_each_member's_sign": {"agree": 4, "disagree": 0}, "on_each_pair's_order": {"agree": 5, "disagree": 0, "too_close_to_tell": 1}, "mean_difference": -0.0725, "mean_absolute_difference_as_percent_of_the_mean_size": 5.7, "mean_absolute_difference_in_changes_between_members_as_percent_of_their_mean_size": 5.4}, "RPBE against r²SCAN+rVV10": {"on_each_member's_sign": {"agree": 4, "disagree": 0}, "on_each_pair's_order": {"agree": 4, "disagree": 1, "too_close_to_tell": 1}, "mean_difference": 0.22, "mean_absolute_difference_as_percent_of_the_mean_size": 25.6, "mean_absolute_difference_in_changes_between_members_as_percent_of_their_mean_size": 90.6}, "CCSD(T) on a cluster against r²SCAN+rVV10": {"on_each_member's_sign": {"agree": 3, "disagree": 0}, "on_each_pair's_order": {"agree": 3, "disagree": 0}, "mean_difference": 0.163, "mean_absolute_difference_as_percent_of_the_mean_size": 14.2, "mean_absolute_difference_in_changes_between_members_as_percent_of_their_mean_size": 7.7}, "ωB97M-V on a cluster against r²SCAN+rVV10": {"on_each_member's_sign": {"agree": 3, "disagree": 0}, "on_each_pair's_order": {"agree": 2, "disagree": 0, "too_close_to_tell": 1}, "mean_difference": 0.163, "mean_absolute_difference_as_percent_of_the_mean_size": 14.2, "mean_absolute_difference_in_changes_between_members_as_percent_of_their_mean_size": 13.8}}}, {"quantity": "the largest rise on the whole way from the reactants to the products, any desorption included, in eV", "methods_and_checks": [{"for": ["Si(100)-(2×1), with one H on each dimer atom"], "about": "Plane-wave PAW DFT on slabs in VASP 6.6.1, with no zero-point terms. A learned potential proposed the structures, r²SCAN+rVV10 converged them, and any other method is a single point on those. This sort of step hasn't been checked against measurements. Where 17 of our saddles' energies from the gas were set against experiments, mostly for small molecules on silicon and metals, r²SCAN+rVV10 was off by 0.38 eV on average (70% of their mean size), and too low in 16. On the same structures the error was 0.30 eV (55%) in rev-vdW-DF2, 0.28 eV (51%) in RPBE. These checks, and any counts of repeated searches, are from calculations in our DFT code, another code. On our DFT code's structures for 81 cases, VASP's barriers and energies differed from that code's by a mean 0.016 eV in r²SCAN+rVV10 (1.4% of their mean size), by 0.009 eV or less in HSE06-D3(BJ) and RPBE (under 1%), and by 0.031 eV in rev-vdW-DF2 (3%). In the 38 quickest of 64 cases that were repeated whole, r²SCAN+rVV10's values differed by a median 0.013 eV (1%). But three of those searches ended with another path or site, and had values up to fourfold, or 1.5 eV, apart. RPBE has no dispersion term, so can put a state that dispersion binds, as it does a large adsorbed molecule, far too high. The methods' agreement is therefore also counted without it. A value “on a cluster” is a hybrid's on the slab, corrected to the named method on a cluster that is cut from it, and so isn't independent of that hybrid's."}, {"for": ["hydroxylated α-Al₂O₃(0001), with 15.3 bridging OH per nm²"], "about": "Plane-wave PAW DFT on slabs in VASP 6.6.1, with no zero-point terms. A learned potential proposed the structures, r²SCAN+rVV10 converged them, and any other method is a single point on those. This sort of step missed our check against measurements. Against 4 measured apparent activation energies, of silanes with silica's OH and of water with Al–CH₃, with zero-point terms added, r²SCAN+rVV10 was off by 0.27 eV on average (31% of their mean size), and too low in 2. On the same structures the error was 0.26 eV (30%) in HSE06-D3(BJ), 0.28 eV (33%) in rev-vdW-DF2, 0.48 eV (56%) in RPBE. Of 5 differences over 0.3 eV between those cases, r²SCAN+rVV10 had the right sign in 3, and was off by 0.45 eV (55%) on average. One reference was measured in supercritical CO₂, and one is our slope through two measured rates. No barrier of a metal precursor, or on a nitride, was checked. As a rough test of energies, one molecule's ligand exchanges in r²SCAN+rVV10 released this share of a whole cycle's measured heat, which includes the film's condensation: 72% for Al₂O₃. These checks, and any counts of repeated searches, are from calculations in our DFT code, another code. On our DFT code's structures for 81 cases, VASP's barriers and energies differed from that code's by a mean 0.016 eV in r²SCAN+rVV10 (1.4% of their mean size), by 0.009 eV or less in HSE06-D3(BJ) and RPBE (under 1%), and by 0.031 eV in rev-vdW-DF2 (3%). In the 38 quickest of 64 cases that were repeated whole, r²SCAN+rVV10's values differed by a median 0.013 eV (1%). But three of those searches ended with another path or site, and had values up to fourfold, or 1.5 eV, apart. RPBE has no dispersion term, so can put a state that dispersion binds, as it does a large adsorbed molecule, far too high. The methods' agreement is therefore also counted without it."}, {"for": ["α-cristobalite SiO₂(101) with 4.9 single silanols per nm²", "β-Si₃N₄(0001) with 6.0 NH₂ and 6.0 NH per nm²"], "about": "Plane-wave PAW DFT on slabs in VASP 6.6.1, with no zero-point terms. A learned potential proposed the structures, r²SCAN+rVV10 converged them, and any other method is a single point on those. This sort of step missed our check against measurements. Against 4 measured apparent activation energies, of silanes with silica's OH and of water with Al–CH₃, with zero-point terms added, r²SCAN+rVV10 was off by 0.27 eV on average (31% of their mean size), and too low in 2. On the same structures the error was 0.26 eV (30%) in HSE06-D3(BJ), 0.28 eV (33%) in rev-vdW-DF2, 0.48 eV (56%) in RPBE. Of 5 differences over 0.3 eV between those cases, r²SCAN+rVV10 had the right sign in 3, and was off by 0.45 eV (55%) on average. One reference was measured in supercritical CO₂, and one is our slope through two measured rates. No barrier of a metal precursor, or on a nitride, was checked. As a rough test of energies, one molecule's ligand exchanges in r²SCAN+rVV10 released this share of a whole cycle's measured heat, which includes the film's condensation: 72% for Al₂O₃. These checks, and any counts of repeated searches, are from calculations in our DFT code, another code. On our DFT code's structures for 81 cases, VASP's barriers and energies differed from that code's by a mean 0.016 eV in r²SCAN+rVV10 (1.4% of their mean size), by 0.009 eV or less in HSE06-D3(BJ) and RPBE (under 1%), and by 0.031 eV in rev-vdW-DF2 (3%). In the 38 quickest of 64 cases that were repeated whole, r²SCAN+rVV10's values differed by a median 0.013 eV (1%). But three of those searches ended with another path or site, and had values up to fourfold, or 1.5 eV, apart. RPBE has no dispersion term, so can put a state that dispersion binds, as it does a large adsorbed molecule, far too high. The methods' agreement is therefore also counted without it. A value “on a cluster” is a hybrid's on the slab, corrected to the named method on a cluster that is cut from it, and so isn't independent of that hybrid's."}], "members": [{"member": "Si(100)-(2×1), with one H on each dimer atom", "r²SCAN+rVV10": 0.91, "CCSD(T) on a cluster": 1.07, "HSE06-D3(BJ)": 0.87, "rev-vdW-DF2": 0.85, "RPBE": 1.73, "ωB97M-V on a cluster": 1.12}, {"member": "hydroxylated α-Al₂O₃(0001), with 15.3 bridging OH per nm²", "note": "Its own record lists a doubt.", "r²SCAN+rVV10": 1.64, "HSE06-D3(BJ)": 1.63, "rev-vdW-DF2": 1.53, "RPBE": 2.6}, {"member": "α-cristobalite SiO₂(101) with 4.9 single silanols per nm²", "r²SCAN+rVV10": 0.97, "CCSD(T) on a cluster": 1.11, "HSE06-D3(BJ)": 0.96, "rev-vdW-DF2": 0.91, "RPBE": 1.54, "ωB97M-V on a cluster": 1.09}, {"member": "β-Si₃N₄(0001) with 6.0 NH₂ and 6.0 NH per nm²", "r²SCAN+rVV10": 1.56, "CCSD(T) on a cluster": 1.75, "HSE06-D3(BJ)": 1.58, "rev-vdW-DF2": 1.5, "RPBE": 1.9, "ωB97M-V on a cluster": 1.72}], "agreement": {"margin": 0.03, "all methods but CCSD(T) on a cluster and RPBE and ωB97M-V on a cluster": {"on_each_member's_sign": {"agree": 4, "disagree": 0}, "on_each_pair's_order": {"agree": 5, "disagree": 0, "too_close_to_tell": 1}}, "all methods": {"on_each_member's_sign": {"agree": 4, "disagree": 0}, "on_each_pair's_order": {"agree": 4, "disagree": 1, "too_close_to_tell": 1}}, "HSE06-D3(BJ) against r²SCAN+rVV10": {"on_each_member's_sign": {"agree": 4, "disagree": 0}, "on_each_pair's_order": {"agree": 6, "disagree": 0}, "mean_difference": -0.01, "mean_absolute_difference_as_percent_of_the_mean_size": 1.6, "mean_absolute_difference_in_changes_between_members_as_percent_of_their_mean_size": 6.5}, "rev-vdW-DF2 against r²SCAN+rVV10": {"on_each_member's_sign": {"agree": 4, "disagree": 0}, "on_each_pair's_order": {"agree": 5, "disagree": 0, "too_close_to_tell": 1}, "mean_difference": -0.0725, "mean_absolute_difference_as_percent_of_the_mean_size": 5.7, "mean_absolute_difference_in_changes_between_members_as_percent_of_their_mean_size": 5.4}, "RPBE against r²SCAN+rVV10": {"on_each_member's_sign": {"agree": 4, "disagree": 0}, "on_each_pair's_order": {"agree": 5, "disagree": 1}, "mean_difference": 0.672, "mean_absolute_difference_as_percent_of_the_mean_size": 53.0, "mean_absolute_difference_in_changes_between_members_as_percent_of_their_mean_size": 75.9}, "CCSD(T) on a cluster against r²SCAN+rVV10": {"on_each_member's_sign": {"agree": 3, "disagree": 0}, "on_each_pair's_order": {"agree": 3, "disagree": 0}, "mean_difference": 0.163, "mean_absolute_difference_as_percent_of_the_mean_size": 14.2, "mean_absolute_difference_in_changes_between_members_as_percent_of_their_mean_size": 7.7}, "ωB97M-V on a cluster against r²SCAN+rVV10": {"on_each_member's_sign": {"agree": 3, "disagree": 0}, "on_each_pair's_order": {"agree": 2, "disagree": 0, "too_close_to_tell": 1}, "mean_difference": 0.163, "mean_absolute_difference_as_percent_of_the_mean_size": 14.2, "mean_absolute_difference_in_changes_between_members_as_percent_of_their_mean_size": 13.8}}}, {"quantity": "the saddle's energy from the gas, in eV", "methods_and_checks": [{"for": ["Si(100)-(2×1), with one H on each dimer atom"], "about": "Plane-wave PAW DFT on slabs in VASP 6.6.1, with no zero-point terms. A learned potential proposed the structures, r²SCAN+rVV10 converged them, and any other method is a single point on those. This sort of step hasn't been checked against measurements. Where 17 of our saddles' energies from the gas were set against experiments, mostly for small molecules on silicon and metals, r²SCAN+rVV10 was off by 0.38 eV on average (70% of their mean size), and too low in 16. On the same structures the error was 0.30 eV (55%) in rev-vdW-DF2, 0.28 eV (51%) in RPBE. These checks, and any counts of repeated searches, are from calculations in our DFT code, another code. On our DFT code's structures for 81 cases, VASP's barriers and energies differed from that code's by a mean 0.016 eV in r²SCAN+rVV10 (1.4% of their mean size), by 0.009 eV or less in HSE06-D3(BJ) and RPBE (under 1%), and by 0.031 eV in rev-vdW-DF2 (3%). In the 38 quickest of 64 cases that were repeated whole, r²SCAN+rVV10's values differed by a median 0.013 eV (1%). But three of those searches ended with another path or site, and had values up to fourfold, or 1.5 eV, apart. RPBE has no dispersion term, so can put a state that dispersion binds, as it does a large adsorbed molecule, far too high. The methods' agreement is therefore also counted without it. A value “on a cluster” is a hybrid's on the slab, corrected to the named method on a cluster that is cut from it, and so isn't independent of that hybrid's."}, {"for": ["hydroxylated α-Al₂O₃(0001), with 15.3 bridging OH per nm²"], "about": "Plane-wave PAW DFT on slabs in VASP 6.6.1, with no zero-point terms. A learned potential proposed the structures, r²SCAN+rVV10 converged them, and any other method is a single point on those. This sort of step missed our check against measurements. Against 4 measured apparent activation energies, of silanes with silica's OH and of water with Al–CH₃, with zero-point terms added, r²SCAN+rVV10 was off by 0.27 eV on average (31% of their mean size), and too low in 2. On the same structures the error was 0.26 eV (30%) in HSE06-D3(BJ), 0.28 eV (33%) in rev-vdW-DF2, 0.48 eV (56%) in RPBE. Of 5 differences over 0.3 eV between those cases, r²SCAN+rVV10 had the right sign in 3, and was off by 0.45 eV (55%) on average. One reference was measured in supercritical CO₂, and one is our slope through two measured rates. No barrier of a metal precursor, or on a nitride, was checked. As a rough test of energies, one molecule's ligand exchanges in r²SCAN+rVV10 released this share of a whole cycle's measured heat, which includes the film's condensation: 72% for Al₂O₃. These checks, and any counts of repeated searches, are from calculations in our DFT code, another code. On our DFT code's structures for 81 cases, VASP's barriers and energies differed from that code's by a mean 0.016 eV in r²SCAN+rVV10 (1.4% of their mean size), by 0.009 eV or less in HSE06-D3(BJ) and RPBE (under 1%), and by 0.031 eV in rev-vdW-DF2 (3%). In the 38 quickest of 64 cases that were repeated whole, r²SCAN+rVV10's values differed by a median 0.013 eV (1%). But three of those searches ended with another path or site, and had values up to fourfold, or 1.5 eV, apart. RPBE has no dispersion term, so can put a state that dispersion binds, as it does a large adsorbed molecule, far too high. The methods' agreement is therefore also counted without it."}, {"for": ["α-cristobalite SiO₂(101) with 4.9 single silanols per nm²", "β-Si₃N₄(0001) with 6.0 NH₂ and 6.0 NH per nm²"], "about": "Plane-wave PAW DFT on slabs in VASP 6.6.1, with no zero-point terms. A learned potential proposed the structures, r²SCAN+rVV10 converged them, and any other method is a single point on those. This sort of step missed our check against measurements. Against 4 measured apparent activation energies, of silanes with silica's OH and of water with Al–CH₃, with zero-point terms added, r²SCAN+rVV10 was off by 0.27 eV on average (31% of their mean size), and too low in 2. On the same structures the error was 0.26 eV (30%) in HSE06-D3(BJ), 0.28 eV (33%) in rev-vdW-DF2, 0.48 eV (56%) in RPBE. Of 5 differences over 0.3 eV between those cases, r²SCAN+rVV10 had the right sign in 3, and was off by 0.45 eV (55%) on average. One reference was measured in supercritical CO₂, and one is our slope through two measured rates. No barrier of a metal precursor, or on a nitride, was checked. As a rough test of energies, one molecule's ligand exchanges in r²SCAN+rVV10 released this share of a whole cycle's measured heat, which includes the film's condensation: 72% for Al₂O₃. These checks, and any counts of repeated searches, are from calculations in our DFT code, another code. On our DFT code's structures for 81 cases, VASP's barriers and energies differed from that code's by a mean 0.016 eV in r²SCAN+rVV10 (1.4% of their mean size), by 0.009 eV or less in HSE06-D3(BJ) and RPBE (under 1%), and by 0.031 eV in rev-vdW-DF2 (3%). In the 38 quickest of 64 cases that were repeated whole, r²SCAN+rVV10's values differed by a median 0.013 eV (1%). But three of those searches ended with another path or site, and had values up to fourfold, or 1.5 eV, apart. RPBE has no dispersion term, so can put a state that dispersion binds, as it does a large adsorbed molecule, far too high. The methods' agreement is therefore also counted without it. A value “on a cluster” is a hybrid's on the slab, corrected to the named method on a cluster that is cut from it, and so isn't independent of that hybrid's."}], "members": [{"member": "Si(100)-(2×1), with one H on each dimer atom", "r²SCAN+rVV10": 0.45, "CCSD(T) on a cluster": 0.52, "HSE06-D3(BJ)": 0.3, "rev-vdW-DF2": 0.34, "RPBE": 1.73, "ωB97M-V on a cluster": 0.57}, {"member": "hydroxylated α-Al₂O₃(0001), with 15.3 bridging OH per nm²", "note": "Its own record lists a doubt.", "r²SCAN+rVV10": 0.84, "HSE06-D3(BJ)": 0.79, "rev-vdW-DF2": 0.83, "RPBE": 2.6}, {"member": "α-cristobalite SiO₂(101) with 4.9 single silanols per nm²", "r²SCAN+rVV10": 0.4, "CCSD(T) on a cluster": 0.53, "HSE06-D3(BJ)": 0.41, "rev-vdW-DF2": 0.41, "RPBE": 1.54, "ωB97M-V on a cluster": 0.51}, {"member": "β-Si₃N₄(0001) with 6.0 NH₂ and 6.0 NH per nm²", "r²SCAN+rVV10": 0.6, "CCSD(T) on a cluster": 0.67, "HSE06-D3(BJ)": 0.53, "rev-vdW-DF2": 0.6, "RPBE": 1.9, "ωB97M-V on a cluster": 0.7}], "agreement": {"margin": 0.03, "all methods but CCSD(T) on a cluster and RPBE and ωB97M-V on a cluster": {"on_each_member's_sign": {"agree": 4, "disagree": 0}, "on_each_pair's_order": {"agree": 5, "disagree": 1}}, "all methods": {"on_each_member's_sign": {"agree": 4, "disagree": 0}, "on_each_pair's_order": {"agree": 5, "disagree": 1}}, "HSE06-D3(BJ) against r²SCAN+rVV10": {"on_each_member's_sign": {"agree": 4, "disagree": 0}, "on_each_pair's_order": {"agree": 5, "disagree": 1}, "mean_difference": -0.065, "mean_absolute_difference_as_percent_of_the_mean_size": 12.2, "mean_absolute_difference_in_changes_between_members_as_percent_of_their_mean_size": 34.0}, "rev-vdW-DF2 against r²SCAN+rVV10": {"on_each_member's_sign": {"agree": 4, "disagree": 0}, "on_each_pair's_order": {"agree": 5, "disagree": 1}, "mean_difference": -0.0275, "mean_absolute_difference_as_percent_of_the_mean_size": 5.7, "mean_absolute_difference_in_changes_between_members_as_percent_of_their_mean_size": 25.2}, "RPBE against r²SCAN+rVV10": {"on_each_member's_sign": {"agree": 4, "disagree": 0}, "on_each_pair's_order": {"agree": 6, "disagree": 0}, "mean_difference": 1.37, "mean_absolute_difference_as_percent_of_the_mean_size": 239.3, "mean_absolute_difference_in_changes_between_members_as_percent_of_their_mean_size": 127.9}, "CCSD(T) on a cluster against r²SCAN+rVV10": {"on_each_member's_sign": {"agree": 3, "disagree": 0}, "on_each_pair's_order": {"agree": 2, "disagree": 0, "too_close_to_tell": 1}, "mean_difference": 0.09, "mean_absolute_difference_as_percent_of_the_mean_size": 18.6, "mean_absolute_difference_in_changes_between_members_as_percent_of_their_mean_size": 30.0}, "ωB97M-V on a cluster against r²SCAN+rVV10": {"on_each_member's_sign": {"agree": 3, "disagree": 0}, "on_each_pair's_order": {"agree": 3, "disagree": 0}, "mean_difference": 0.11, "mean_absolute_difference_as_percent_of_the_mean_size": 22.8, "mean_absolute_difference_in_changes_between_members_as_percent_of_their_mean_size": 10.0}}}, {"quantity": "the adsorption energy, in eV", "methods_and_checks": [{"for": ["Si(100)-(2×1), with one H on each dimer atom"], "about": "Plane-wave PAW DFT on slabs in VASP 6.6.1, with no zero-point terms. A learned potential proposed the structures, r²SCAN+rVV10 converged them, and any other method is a single point on those. This sort of step hasn't been checked against measurements. Where 17 of our saddles' energies from the gas were set against experiments, mostly for small molecules on silicon and metals, r²SCAN+rVV10 was off by 0.38 eV on average (70% of their mean size), and too low in 16. On the same structures the error was 0.30 eV (55%) in rev-vdW-DF2, 0.28 eV (51%) in RPBE. These checks, and any counts of repeated searches, are from calculations in our DFT code, another code. On our DFT code's structures for 81 cases, VASP's barriers and energies differed from that code's by a mean 0.016 eV in r²SCAN+rVV10 (1.4% of their mean size), by 0.009 eV or less in HSE06-D3(BJ) and RPBE (under 1%), and by 0.031 eV in rev-vdW-DF2 (3%). In the 38 quickest of 64 cases that were repeated whole, r²SCAN+rVV10's values differed by a median 0.013 eV (1%). But three of those searches ended with another path or site, and had values up to fourfold, or 1.5 eV, apart. RPBE has no dispersion term, so can put a state that dispersion binds, as it does a large adsorbed molecule, far too high. The methods' agreement is therefore also counted without it. A value “on a cluster” is a hybrid's on the slab, corrected to the named method on a cluster that is cut from it, and so isn't independent of that hybrid's."}, {"for": ["hydroxylated α-Al₂O₃(0001), with 15.3 bridging OH per nm²"], "about": "Plane-wave PAW DFT on slabs in VASP 6.6.1, with no zero-point terms. A learned potential proposed the structures, r²SCAN+rVV10 converged them, and any other method is a single point on those. This sort of step missed our check against measurements. Against 4 measured apparent activation energies, of silanes with silica's OH and of water with Al–CH₃, with zero-point terms added, r²SCAN+rVV10 was off by 0.27 eV on average (31% of their mean size), and too low in 2. On the same structures the error was 0.26 eV (30%) in HSE06-D3(BJ), 0.28 eV (33%) in rev-vdW-DF2, 0.48 eV (56%) in RPBE. Of 5 differences over 0.3 eV between those cases, r²SCAN+rVV10 had the right sign in 3, and was off by 0.45 eV (55%) on average. One reference was measured in supercritical CO₂, and one is our slope through two measured rates. No barrier of a metal precursor, or on a nitride, was checked. As a rough test of energies, one molecule's ligand exchanges in r²SCAN+rVV10 released this share of a whole cycle's measured heat, which includes the film's condensation: 72% for Al₂O₃. These checks, and any counts of repeated searches, are from calculations in our DFT code, another code. On our DFT code's structures for 81 cases, VASP's barriers and energies differed from that code's by a mean 0.016 eV in r²SCAN+rVV10 (1.4% of their mean size), by 0.009 eV or less in HSE06-D3(BJ) and RPBE (under 1%), and by 0.031 eV in rev-vdW-DF2 (3%). In the 38 quickest of 64 cases that were repeated whole, r²SCAN+rVV10's values differed by a median 0.013 eV (1%). But three of those searches ended with another path or site, and had values up to fourfold, or 1.5 eV, apart. RPBE has no dispersion term, so can put a state that dispersion binds, as it does a large adsorbed molecule, far too high. The methods' agreement is therefore also counted without it."}, {"for": ["α-cristobalite SiO₂(101) with 4.9 single silanols per nm²", "β-Si₃N₄(0001) with 6.0 NH₂ and 6.0 NH per nm²"], "about": "Plane-wave PAW DFT on slabs in VASP 6.6.1, with no zero-point terms. A learned potential proposed the structures, r²SCAN+rVV10 converged them, and any other method is a single point on those. This sort of step missed our check against measurements. Against 4 measured apparent activation energies, of silanes with silica's OH and of water with Al–CH₃, with zero-point terms added, r²SCAN+rVV10 was off by 0.27 eV on average (31% of their mean size), and too low in 2. On the same structures the error was 0.26 eV (30%) in HSE06-D3(BJ), 0.28 eV (33%) in rev-vdW-DF2, 0.48 eV (56%) in RPBE. Of 5 differences over 0.3 eV between those cases, r²SCAN+rVV10 had the right sign in 3, and was off by 0.45 eV (55%) on average. One reference was measured in supercritical CO₂, and one is our slope through two measured rates. No barrier of a metal precursor, or on a nitride, was checked. As a rough test of energies, one molecule's ligand exchanges in r²SCAN+rVV10 released this share of a whole cycle's measured heat, which includes the film's condensation: 72% for Al₂O₃. These checks, and any counts of repeated searches, are from calculations in our DFT code, another code. On our DFT code's structures for 81 cases, VASP's barriers and energies differed from that code's by a mean 0.016 eV in r²SCAN+rVV10 (1.4% of their mean size), by 0.009 eV or less in HSE06-D3(BJ) and RPBE (under 1%), and by 0.031 eV in rev-vdW-DF2 (3%). In the 38 quickest of 64 cases that were repeated whole, r²SCAN+rVV10's values differed by a median 0.013 eV (1%). But three of those searches ended with another path or site, and had values up to fourfold, or 1.5 eV, apart. RPBE has no dispersion term, so can put a state that dispersion binds, as it does a large adsorbed molecule, far too high. The methods' agreement is therefore also counted without it. A value “on a cluster” is a hybrid's on the slab, corrected to the named method on a cluster that is cut from it, and so isn't independent of that hybrid's."}], "members": [{"member": "Si(100)-(2×1), with one H on each dimer atom", "r²SCAN+rVV10": -0.47, "CCSD(T) on a cluster": -0.55, "HSE06-D3(BJ)": -0.57, "rev-vdW-DF2": -0.51, "RPBE": 0.41, "ωB97M-V on a cluster": -0.55}, {"member": "hydroxylated α-Al₂O₃(0001), with 15.3 bridging OH per nm²", "note": "Its own record lists a doubt.", "r²SCAN+rVV10": -0.8, "HSE06-D3(BJ)": -0.84, "rev-vdW-DF2": -0.7, "RPBE": 0.42}, {"member": "α-cristobalite SiO₂(101) with 4.9 single silanols per nm²", "r²SCAN+rVV10": -0.57, "CCSD(T) on a cluster": -0.59, "HSE06-D3(BJ)": -0.55, "rev-vdW-DF2": -0.5, "RPBE": 0.44, "ωB97M-V on a cluster": -0.59}, {"member": "β-Si₃N₄(0001) with 6.0 NH₂ and 6.0 NH per nm²", "r²SCAN+rVV10": -0.96, "CCSD(T) on a cluster": -1.08, "HSE06-D3(BJ)": -1.05, "rev-vdW-DF2": -0.89, "RPBE": 0.55, "ωB97M-V on a cluster": -1.01}], "agreement": {"margin": 0.03, "all methods but CCSD(T) on a cluster and RPBE and ωB97M-V on a cluster": {"on_each_member's_sign": {"agree": 4, "disagree": 0}, "on_each_pair's_order": {"agree": 5, "disagree": 0, "too_close_to_tell": 1}}, "all methods": {"on_each_member's_sign": {"agree": 0, "disagree": 4}, "on_each_pair's_order": {"agree": 0, "disagree": 3, "too_close_to_tell": 3}}, "HSE06-D3(BJ) against r²SCAN+rVV10": {"on_each_member's_sign": {"agree": 4, "disagree": 0}, "on_each_pair's_order": {"agree": 5, "disagree": 0, "too_close_to_tell": 1}, "mean_difference": -0.0525, "mean_absolute_difference_as_percent_of_the_mean_size": 8.9, "mean_absolute_difference_in_changes_between_members_as_percent_of_their_mean_size": 24.1}, "rev-vdW-DF2 against r²SCAN+rVV10": {"on_each_member's_sign": {"agree": 4, "disagree": 0}, "on_each_pair's_order": {"agree": 5, "disagree": 0, "too_close_to_tell": 1}, "mean_difference": 0.05, "mean_absolute_difference_as_percent_of_the_mean_size": 10.0, "mean_absolute_difference_in_changes_between_members_as_percent_of_their_mean_size": 24.7}, "RPBE against r²SCAN+rVV10": {"on_each_member's_sign": {"agree": 0, "disagree": 4}, "on_each_pair's_order": {"agree": 0, "disagree": 3, "too_close_to_tell": 3}, "mean_difference": 1.16, "mean_absolute_difference_as_percent_of_the_mean_size": 165.0, "mean_absolute_difference_in_changes_between_members_as_percent_of_their_mean_size": 123.5}, "CCSD(T) on a cluster against r²SCAN+rVV10": {"on_each_member's_sign": {"agree": 3, "disagree": 0}, "on_each_pair's_order": {"agree": 3, "disagree": 0}, "mean_difference": -0.0733, "mean_absolute_difference_as_percent_of_the_mean_size": 11.0, "mean_absolute_difference_in_changes_between_members_as_percent_of_their_mean_size": 20.4}, "ωB97M-V on a cluster against r²SCAN+rVV10": {"on_each_member's_sign": {"agree": 3, "disagree": 0}, "on_each_pair's_order": {"agree": 3, "disagree": 0}, "mean_difference": -0.05, "mean_absolute_difference_as_percent_of_the_mean_size": 7.5, "mean_absolute_difference_in_changes_between_members_as_percent_of_their_mean_size": 12.2}}}, {"quantity": "the reaction energy, in eV", "methods_and_checks": [{"for": ["Si(100)-(2×1), with one H on each dimer atom"], "about": "Plane-wave PAW DFT on slabs in VASP 6.6.1, with no zero-point terms. A learned potential proposed the structures, r²SCAN+rVV10 converged them, and any other method is a single point on those. This sort of step hasn't been checked against measurements. Where 17 of our saddles' energies from the gas were set against experiments, mostly for small molecules on silicon and metals, r²SCAN+rVV10 was off by 0.38 eV on average (70% of their mean size), and too low in 16. On the same structures the error was 0.30 eV (55%) in rev-vdW-DF2, 0.28 eV (51%) in RPBE. These checks, and any counts of repeated searches, are from calculations in our DFT code, another code. On our DFT code's structures for 81 cases, VASP's barriers and energies differed from that code's by a mean 0.016 eV in r²SCAN+rVV10 (1.4% of their mean size), by 0.009 eV or less in HSE06-D3(BJ) and RPBE (under 1%), and by 0.031 eV in rev-vdW-DF2 (3%). In the 38 quickest of 64 cases that were repeated whole, r²SCAN+rVV10's values differed by a median 0.013 eV (1%). But three of those searches ended with another path or site, and had values up to fourfold, or 1.5 eV, apart. RPBE has no dispersion term, so can put a state that dispersion binds, as it does a large adsorbed molecule, far too high. The methods' agreement is therefore also counted without it. A value “on a cluster” is a hybrid's on the slab, corrected to the named method on a cluster that is cut from it, and so isn't independent of that hybrid's."}, {"for": ["hydroxylated α-Al₂O₃(0001), with 15.3 bridging OH per nm²"], "about": "Plane-wave PAW DFT on slabs in VASP 6.6.1, with no zero-point terms. A learned potential proposed the structures, r²SCAN+rVV10 converged them, and any other method is a single point on those. This sort of step missed our check against measurements. Against 4 measured apparent activation energies, of silanes with silica's OH and of water with Al–CH₃, with zero-point terms added, r²SCAN+rVV10 was off by 0.27 eV on average (31% of their mean size), and too low in 2. On the same structures the error was 0.26 eV (30%) in HSE06-D3(BJ), 0.28 eV (33%) in rev-vdW-DF2, 0.48 eV (56%) in RPBE. Of 5 differences over 0.3 eV between those cases, r²SCAN+rVV10 had the right sign in 3, and was off by 0.45 eV (55%) on average. One reference was measured in supercritical CO₂, and one is our slope through two measured rates. No barrier of a metal precursor, or on a nitride, was checked. As a rough test of energies, one molecule's ligand exchanges in r²SCAN+rVV10 released this share of a whole cycle's measured heat, which includes the film's condensation: 72% for Al₂O₃. These checks, and any counts of repeated searches, are from calculations in our DFT code, another code. On our DFT code's structures for 81 cases, VASP's barriers and energies differed from that code's by a mean 0.016 eV in r²SCAN+rVV10 (1.4% of their mean size), by 0.009 eV or less in HSE06-D3(BJ) and RPBE (under 1%), and by 0.031 eV in rev-vdW-DF2 (3%). In the 38 quickest of 64 cases that were repeated whole, r²SCAN+rVV10's values differed by a median 0.013 eV (1%). But three of those searches ended with another path or site, and had values up to fourfold, or 1.5 eV, apart. RPBE has no dispersion term, so can put a state that dispersion binds, as it does a large adsorbed molecule, far too high. The methods' agreement is therefore also counted without it."}, {"for": ["α-cristobalite SiO₂(101) with 4.9 single silanols per nm²", "β-Si₃N₄(0001) with 6.0 NH₂ and 6.0 NH per nm²"], "about": "Plane-wave PAW DFT on slabs in VASP 6.6.1, with no zero-point terms. A learned potential proposed the structures, r²SCAN+rVV10 converged them, and any other method is a single point on those. This sort of step missed our check against measurements. Against 4 measured apparent activation energies, of silanes with silica's OH and of water with Al–CH₃, with zero-point terms added, r²SCAN+rVV10 was off by 0.27 eV on average (31% of their mean size), and too low in 2. On the same structures the error was 0.26 eV (30%) in HSE06-D3(BJ), 0.28 eV (33%) in rev-vdW-DF2, 0.48 eV (56%) in RPBE. Of 5 differences over 0.3 eV between those cases, r²SCAN+rVV10 had the right sign in 3, and was off by 0.45 eV (55%) on average. One reference was measured in supercritical CO₂, and one is our slope through two measured rates. No barrier of a metal precursor, or on a nitride, was checked. As a rough test of energies, one molecule's ligand exchanges in r²SCAN+rVV10 released this share of a whole cycle's measured heat, which includes the film's condensation: 72% for Al₂O₃. These checks, and any counts of repeated searches, are from calculations in our DFT code, another code. On our DFT code's structures for 81 cases, VASP's barriers and energies differed from that code's by a mean 0.016 eV in r²SCAN+rVV10 (1.4% of their mean size), by 0.009 eV or less in HSE06-D3(BJ) and RPBE (under 1%), and by 0.031 eV in rev-vdW-DF2 (3%). In the 38 quickest of 64 cases that were repeated whole, r²SCAN+rVV10's values differed by a median 0.013 eV (1%). But three of those searches ended with another path or site, and had values up to fourfold, or 1.5 eV, apart. RPBE has no dispersion term, so can put a state that dispersion binds, as it does a large adsorbed molecule, far too high. The methods' agreement is therefore also counted without it. A value “on a cluster” is a hybrid's on the slab, corrected to the named method on a cluster that is cut from it, and so isn't independent of that hybrid's."}], "members": [{"member": "Si(100)-(2×1), with one H on each dimer atom", "note": "In RPBE another of its products lies lower.", "r²SCAN+rVV10": -0.35, "HSE06-D3(BJ)": -0.47, "rev-vdW-DF2": -0.39, "RPBE": 0.12}, {"member": "hydroxylated α-Al₂O₃(0001), with 15.3 bridging OH per nm²", "note": "Its own record lists a doubt.", "r²SCAN+rVV10": -1.31, "HSE06-D3(BJ)": -1.36, "rev-vdW-DF2": -1.26, "RPBE": -0.52}, {"member": "α-cristobalite SiO₂(101) with 4.9 single silanols per nm²", "r²SCAN+rVV10": -1.69, "HSE06-D3(BJ)": -1.7, "rev-vdW-DF2": -1.62, "RPBE": -1.19}, {"member": "β-Si₃N₄(0001) with 6.0 NH₂ and 6.0 NH per nm²", "r²SCAN+rVV10": -1.48, "CCSD(T) on a cluster": -1.6, "HSE06-D3(BJ)": -1.57, "rev-vdW-DF2": -1.47, "RPBE": -0.99, "ωB97M-V on a cluster": -1.56}], "agreement": {"margin": 0.03, "all methods but RPBE and CCSD(T) on a cluster and ωB97M-V on a cluster": {"on_each_member's_sign": {"agree": 4, "disagree": 0}, "on_each_pair's_order": {"agree": 6, "disagree": 0}}, "all methods": {"on_each_member's_sign": {"agree": 3, "disagree": 1}, "on_each_pair's_order": {"agree": 6, "disagree": 0}}, "HSE06-D3(BJ) against r²SCAN+rVV10": {"on_each_member's_sign": {"agree": 4, "disagree": 0}, "on_each_pair's_order": {"agree": 6, "disagree": 0}, "mean_difference": -0.0675, "mean_absolute_difference_as_percent_of_the_mean_size": 5.6, "mean_absolute_difference_in_changes_between_members_as_percent_of_their_mean_size": 8.8}, "rev-vdW-DF2 against r²SCAN+rVV10": {"on_each_member's_sign": {"agree": 4, "disagree": 0}, "on_each_pair's_order": {"agree": 6, "disagree": 0}, "mean_difference": 0.0225, "mean_absolute_difference_as_percent_of_the_mean_size": 3.5, "mean_absolute_difference_in_changes_between_members_as_percent_of_their_mean_size": 8.8}, "RPBE against r²SCAN+rVV10": {"on_each_member's_sign": {"agree": 3, "disagree": 1}, "on_each_pair's_order": {"agree": 6, "disagree": 0}, "mean_difference": 0.562, "mean_absolute_difference_as_percent_of_the_mean_size": 46.6, "mean_absolute_difference_in_changes_between_members_as_percent_of_their_mean_size": 23.2}}}]}